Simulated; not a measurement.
{"formula": "TlBaBr3", "space_group": "Cmcm", "property": "electric field gradients and quadrupole couplings", "method": {"name": "r²SCAN+rVV10", "program": "dft", "known_error": "In our tests on 74 crystals, 83 quadrupole couplings of various elements lay typically 10% from the measured ones, and within 25% four times in five, though small ones can be far off."}, "notes": ["The gradients are for atoms at rest. Vzz is the tensor's principal value of largest size. A coupling is the size of eQVzz/h, for the isotope's tabulated quadrupole moment Q (Stone, IAEA, INDC(NDS)-0833, 2021). A site's number counts its element's sites in the structure's order.", "Spin–orbit coupling is left out, which can move the gradients at and beside Tl. In our tests it moved some heavy elements' by next to nothing, and Bi's in Bi₂Se₃ by over half.", "We haven't compared a gradient at Tl with measurement, so the known error doesn't cover it.", "The remaining notes are on the crystal's structure and ground state.", "Without spin–orbit coupling, the gap in r²SCAN+rVV10 of a halide of Tl or Pb is typically about 10% too narrow.", "With spin–orbit coupling a gap in r²SCAN+rVV10 is usually too narrow, so it needn't be nearer the real one than the gap without."], "caution": "Some of these results are doubtful; see the notes after them.", "values": {"sites": {"Tl": {"Vzz_1e21_V_per_m2": -5.84, "asymmetry": 0.92}, "Ba": {"Vzz_1e21_V_per_m2": 3.41, "asymmetry": 0.2, "isotope": "137Ba", "quadrupole_coupling_size_MHz": 19.4, "highest_NQR_line_MHz": 9.78}, "Br1": {"Vzz_1e21_V_per_m2": -1.55, "asymmetry": 0.41, "Vzz_axis": "along c", "isotope": "79Br", "quadrupole_coupling_size_MHz": 11.5, "highest_NQR_line_MHz": 5.93}, "Br2": {"Vzz_1e21_V_per_m2": -4.56, "asymmetry": 0.06, "Vzz_axis": "at 71° to its shortest bond (to Ba)", "isotope": "79Br", "quadrupole_coupling_size_MHz": 34.0, "highest_NQR_line_MHz": 17.0}}}, "structure": {"cell": {"a": 4.656, "b": 14.193, "c": 11.453}, "sites": [["Tl", "4c", 0, 0.2466, 0.25], ["Ba", "4a", 0, 0, 0], ["Br", "4c", 0, 0.906, 0.25], ["Br", "8f", 0, 0.3541, 0.5635]], "relaxed_in": "r²SCAN+rVV10", "starting_structure": "a calculated one from the Alexandria database"}, "ground_state": {"method": "r²SCAN+rVV10", "program": "dft", "energy_above_hull_meV_per_atom": 87, "magnetic_order": "none"}, "notes_on_the_results": {"notes": ["By Löwdin's projections, Br1's p orbital along the axis of Vzz holds 1.80 electrons, and the two across it 1.80 each on average; Br2's p orbital along the axis of Vzz holds 1.86 electrons, and the two across it 1.79 each on average. These counts move charge from anions to cations, so they compare only between sites with like neighbours, and to about 0.03 electron. In our tests an imbalance of under 0.2 electron followed the gradient poorly.", "Where the asymmetry is near 1, Vzz's sign and axis say little."]}, "run_times": {"this_property": ["r²SCAN+rVV10 single point with electric field gradients (10 atoms, 96 k-points): 27 s on 4 vCPUs (Intel Xeon).", "r²SCAN+rVV10 single point (10 atoms, 96 k-points): 31 s on 4 vCPUs (Intel Xeon).", "Together these used 3.9 vCPU-minutes."]}}